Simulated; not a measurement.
{"formula": "Ac2Au3Al4Sn", "space_group": "P-4m2", "property": "electric field gradients and quadrupole couplings", "method": {"name": "r²SCAN", "program": "dft", "known_error": "These runs use's own PAW data, which differ from the ground state's."}, "notes": ["The gradients are for atoms at rest. Vzz is the tensor's principal value of largest size. A coupling is the size of eQVzz/h, for the isotope's tabulated quadrupole moment Q (Stone, IAEA, INDC(NDS)-0833, 2021). A site's number counts its element's sites in the structure's order.", "Spin–orbit coupling is left out, which can move the gradients at and beside Au and Sn. In our tests it moved some heavy elements' by next to nothing, and Bi's in Bi₂Se₃ by over half.", "We haven't compared a gradient at Ac with measurement, so the known error doesn't cover it."], "caution": "Some of these results are doubtful; see the notes after them.", "values": {"sites": {"Ac": {"Vzz_1e21_V_per_m2": 14.3, "asymmetry": 0.83}, "Au1": {"Vzz_1e21_V_per_m2": -24.4, "asymmetry": 0.0, "Vzz_axis": "along c", "isotope": "197Au", "quadrupole_coupling_size_MHz": 323, "highest_NQR_line_MHz": 161}, "Au2": {"Vzz_1e21_V_per_m2": 2.57, "asymmetry": 0.67, "Vzz_axis": "along c (towards a neighbouring Al)", "isotope": "197Au", "quadrupole_coupling_size_MHz": 34.0, "highest_NQR_line_MHz": 18.2}, "Al1": {"Vzz_1e21_V_per_m2": -1.19, "asymmetry": 0.0, "isotope": "27Al", "quadrupole_coupling_size_MHz": 4.21, "highest_NQR_line_MHz": 1.26}, "Al2": {"Vzz_1e21_V_per_m2": -1.1, "asymmetry": 0.0, "isotope": "27Al", "quadrupole_coupling_size_MHz": 3.9, "highest_NQR_line_MHz": 1.17}, "Al3": {"Vzz_1e21_V_per_m2": 1.02, "asymmetry": 0.48, "isotope": "27Al", "quadrupole_coupling_size_MHz": 3.6, "highest_NQR_line_MHz": 1.04}, "Sn": {"Vzz_1e21_V_per_m2": -20.3, "asymmetry": 0.0}}}, "structure": {"cell": {"a": 4.552, "c": 10.817}, "sites": [["Ac", "2g", 0, 0.5, 0.2559], ["Au", "1a", 0, 0, 0], ["Au", "2g", 0, 0.5, 0.6226], ["Al", "1c", 0.5, 0.5, 0.5], ["Al", "1d", 0, 0, 0.5], ["Al", "2g", 0, 0.5, 0.8577], ["Sn", "1b", 0.5, 0.5, 0]], "relaxed_in": "r²SCAN", "starting_structure": "a calculated one from the Alexandria database"}, "ground_state": {"method": "r²SCAN", "program": "dft", "energy_above_hull_meV_per_atom": 3, "magnetic_order": "none"}, "notes_on_the_results": {"notes": ["At Au2, a coarser mesh of k-points changes the gradient by 9%.", "By Löwdin's projections in the DFT code, Au1's d orbitals hold 9.58 electrons, and dxy + dx²−y² − (dxz + dyz)/2 − dz² is +0.02, with z along the axis of Vzz; Au2's d orbitals hold 9.50 electrons, and dxy + dx²−y² − (dxz + dyz)/2 − dz² is 0.00, with z along the axis of Vzz. These counts move charge from anions to cations, so they compare only between sites with like neighbours, and to about 0.03 electron. A positive imbalance makes Vzz more positive, but uneven p orbitals, which aren't counted, often outweigh it.", "The gradient at Au1 and Au2 is less sure than the known error says. Those of linear gold(I) were 11 to 38% too small, and those of square-planar gold(III) up to 1.9 mm/s off, most of all where the measured one is near zero.", "At Ac, Al1, Al2, Al3 and Sn, a coarser mesh of k-points may change the gradient by up to a quarter, or by 0.04 × 10²¹ V/m² where it is small.", "Where the asymmetry is near 1, Vzz's sign and axis say little."]}, "run_times": {"this_property": ["r²SCAN single point with electric field gradients (10 atoms, 1,690 k-points): 3.2 min on 4 vCPUs (Intel Xeon).", "r²SCAN single point with electric field gradients on a coarser k-mesh as a check (10 atoms, 784 k-points): 91 s on 4 vCPUs (Intel Xeon).", "r²SCAN single point (10 atoms, 384 k-points): 70 s on 4 vCPUs (Intel Xeon).", "Together these used 23 vCPU-minutes."]}}